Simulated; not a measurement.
{"guest": "Sc", "face": "Rh(211)", "about": "Sc in place of Rh, from the face inwards. That bears on whether it gathers at the face of a growing film of Rh, or is buried in it. The face was cut from the crystal with a = 3.81 Å. It has (111) terraces three atoms wide, between (100) steps. In r²SCAN+rVV10 a thinner clean slab has a lower magnetic state, which isn't used.", "method": "Plane-wave PAW DFT in VASP 6.6.1, with its usual datasets at 450 eV. rev-vdW-DF2 made the structures, from the proposals of the learned potential PET-MAD. RPBE, BEEF-vdW and r²SCAN+rVV10 are single points on those, with all lengths scaled to each one's own lattice. The face is an ideal one, in a small cell with no other defect, and energies are electronic unless they say otherwise. The slab is Rh56, 10.0 Å thick with its lowest 16 atoms held, in a cell of 0.71 nm² by 23.6 Å. Its k-mesh is 3×3 for structures and 4×4 shifted for energies, which are extrapolated from a Gaussian smearing of 0.2 eV, and have a dipole correction. The slab's runs have no spin, and each state was tested for a magnet from one start in rev-vdW-DF2. Against rev-vdW-DF2's, lengths are +1.2% in RPBE, +1.2% in BEEF-vdW, -0.3% in r²SCAN+rVV10. The guest is counted from solid Sc, and the atom that it replaces from solid Rh.", "search": "One Rh atom was replaced in each of 4 of its planes. At each site, PET-MAD relaxed 32 starts up to 1.5 Å off the site, and DFT the lowest one or two that stayed within 2.4 Å of it and left the other atoms on theirs. Any structure in which whole planes of the film had slid was set aside, even if lower, since these values are for the unfaulted film. The guest may be lower between the atoms, on top of the face, or where a neighbour has filled the site, none of which is sought here, and nor is any barrier.", "known_errors": ["Our check against measurements, mostly quoted ones, had only lone atoms in pure metals, with no halogen and only two on a lattice site. It added the interstitials' zero-point energies. For the deepest H's energy against the enthalpy of solution in the bulk, in 14 cases (H), rev-vdW-DF2 was off by a mean 0.11 eV (24% of their mean size), and by 21% in the changes between them, which met our mark. The first figure is 42% in RPBE, 52% in BEEF-vdW and 23% in r²SCAN+rVV10. For the face's state against the deepest, beside the enthalpy of segregation, in 15 cases (C, S, Si and H), rev-vdW-DF2 was off by a mean 0.29 eV (23% of their mean size), and by 56% in the changes between them, which missed our mark. The first figure is 25% in RPBE, 25% in BEEF-vdW and 30% in r²SCAN+rVV10. Those on a lattice site were off by 0.70 eV (50%) and 0.75 eV (79%), against measurements that we had marked beforehand as weak.", "In random samples, the differences between a case's states and tops moved by a mean 0.01 eV (1% of their mean size) and at most 0.10 eV, in 174 cases, with two more k-points each way in rev-vdW-DF2. Lone atoms' formation energies then moved by a mean 0.01 eV (1% of their mean size) and at most 0.14 eV, in 171 cases. The Bader charges' grid wasn't tested.", "Our DFT code, a second code with its own datasets, differed on the energies between states and tops by a mean 0.02 eV (1% of their mean size) and at most 0.14 eV, in 122 cases, and in r²SCAN+rVV10 by a mean 0.02 eV (1% of their mean size) and at most 0.15 eV, in 122 cases. It didn't repeat the formation energies.", "On lattice sites, a larger slab moved those differences in rev-vdW-DF2 by a mean 0.11 eV (13% of their mean size) and at most 0.53 eV, in 18 cases, and the formation energies by a mean 0.09 eV (5% of their mean size) and at most 0.59 eV, in 20 cases.", "Between the atoms, a larger slab moved those differences in rev-vdW-DF2 by a mean 0.08 eV (4% of their mean size) and at most 0.37 eV, in 9 cases, and the formation energies by a mean 0.05 eV (4% of their mean size) and at most 0.20 eV, in 9 cases.", "With three times the starts, on the same potential, 1 of 119 states and 1 of 15 tops were new or over 0.05 eV lower."], "sites": [{"site_under_the_outermost_atoms_Å": 0.0, "the_guest_lies": "in the site", "formation_energy_eV": {"rev-vdW-DF2": -2.86, "RPBE": -2.51, "BEEF-vdW": -2.64, "r²SCAN+rVV10": -2.96, "range": "0.45 eV, 16% of their mean size", "signs": "agree"}, "energy_over_that_at_4.5_Å_eV": {"rev-vdW-DF2": -0.97, "RPBE": -0.73, "BEEF-vdW": -0.67, "r²SCAN+rVV10": -1.01, "range": "0.34 eV, 40% of their mean size", "signs": "agree"}, "in_rev-vdW-DF2": {"move_off_the_site_Å": 0.27, "height_over_the_clean_face's_outermost_atoms_Å": 0.19, "nearest_neighbours_Å": {"Rh": [2.63, 2.73, 2.73, 2.77, 2.77, 2.85, 2.85]}, "bader_charge_e": 1.41, "largest_move_of_a_film_atom_Å": 0.07, "it_and_its_neighbours_Å": "Sc 0.00 0.00 0.19; Rh 1.61 -1.32 -1.41; Rh 0.74 1.11 -2.19; Rh -0.94 -0.95 -2.19; Rh 1.58 2.27 0.01; Rh -1.91 -2.00 0.01; Rh -0.97 2.52 -0.71; Rh -2.67 0.45 -0.71"}}, {"site_under_the_outermost_atoms_Å": 0.7, "the_guest_lies": "in the site", "formation_energy_eV": {"rev-vdW-DF2": -2.85, "RPBE": -2.58, "BEEF-vdW": -2.72, "r²SCAN+rVV10": -2.98, "range": "0.40 eV, 14% of their mean size", "signs": "agree"}, "energy_over_that_at_4.5_Å_eV": {"rev-vdW-DF2": -0.95, "RPBE": -0.8, "BEEF-vdW": -0.75, "r²SCAN+rVV10": -1.03, "range": "0.28 eV, 32% of their mean size", "signs": "agree"}, "in_rev-vdW-DF2": {"move_off_the_site_Å": 0.33, "height_over_the_clean_face's_outermost_atoms_Å": -0.39, "nearest_neighbours_Å": {"Rh": [2.66, 2.66, 2.75, 2.75, 2.76, 2.76, 2.89, 2.89, 2.91]}, "bader_charge_e": 1.47, "largest_move_of_a_film_atom_Å": 0.05, "it_and_its_neighbours_Å": "Sc 0.00 0.00 -0.39; Rh 0.88 -2.47 0.03; Rh 2.60 -0.37 0.03; Rh -0.81 2.41 -1.43; Rh -2.52 0.31 -1.43; Rh 1.80 2.06 -0.71; Rh -1.66 -2.18 -0.71; Rh 0.88 1.00 -2.95; Rh -0.80 -1.07 -2.95; Rh 1.76 -1.43 -2.21"}}, {"site_under_the_outermost_atoms_Å": 2.2, "the_guest_lies": "in the site", "formation_energy_eV": {"rev-vdW-DF2": -2.42, "RPBE": -2.29, "BEEF-vdW": -2.47, "r²SCAN+rVV10": -2.54, "range": "0.25 eV, 10% of their mean size", "signs": "agree"}, "energy_over_that_at_4.5_Å_eV": {"rev-vdW-DF2": -0.53, "RPBE": -0.51, "BEEF-vdW": -0.5, "r²SCAN+rVV10": -0.59, "range": "0.09 eV, 17% of their mean size", "signs": "agree"}, "in_rev-vdW-DF2": {"move_off_the_site_Å": 0.07, "height_over_the_clean_face's_outermost_atoms_Å": -2.17, "nearest_neighbours_Å": {"Rh": [2.6, 2.6, 2.66, 2.71, 2.71, 2.72, 2.73, 2.73, 2.75, 2.75, 2.76, 2.76]}, "bader_charge_e": 1.44, "largest_move_of_a_film_atom_Å": 0.06, "it_and_its_neighbours_Å": "Sc 0.00 0.00 -2.17; Rh 0.86 1.06 0.05; Rh -0.87 -1.06 0.05; Rh -1.70 1.39 -0.66; Rh 1.73 2.08 -2.21; Rh -1.69 -2.12 -2.21; Rh 1.72 -1.40 -3.74; Rh -0.86 2.45 -2.99; Rh -2.57 0.35 -2.99; Rh -0.85 -1.06 -4.56; Rh 0.87 1.05 -4.56; Rh 2.62 -0.37 -1.36; Rh 0.88 -2.49 -1.36"}}, {"site_under_the_outermost_atoms_Å": 4.5, "the_guest_lies": "in the site", "formation_energy_eV": {"rev-vdW-DF2": -1.89, "RPBE": -1.78, "BEEF-vdW": -1.97, "r²SCAN+rVV10": -1.95, "range": "0.19 eV, 10% of their mean size", "signs": "agree"}, "in_rev-vdW-DF2": {"move_off_the_site_Å": 0.02, "height_over_the_clean_face's_outermost_atoms_Å": -4.53, "nearest_neighbours_Å": {"Rh": [2.7, 2.7, 2.71, 2.71, 2.71, 2.71, 2.71, 2.71, 2.72, 2.72, 2.73, 2.73]}, "bader_charge_e": 1.43, "largest_move_of_a_film_atom_Å": 0.07, "it_and_its_neighbours_Å": "Sc 0.00 0.00 -4.53; Rh -2.57 0.34 -5.31; Rh -0.85 2.45 -5.31; Rh -0.83 -1.06 -6.87; Rh 0.87 1.02 -6.87; Rh -0.83 -1.06 -2.18; Rh 0.87 1.02 -2.18; Rh 1.72 -1.41 -6.07; Rh -1.72 1.40 -2.96; Rh 0.86 -2.45 -3.73; Rh 2.57 -0.35 -3.73; Rh -1.72 -2.12 -4.53; Rh 1.73 2.11 -4.53"}}], "run_times": ["rev-vdW-DF2 single points on a crystal at several volumes in VASP, 2 runs (1 to 2 atoms): 361 to 442 s each on 16 vCPUs (AMD EPYC).", "RPBE single points on a crystal at several volumes in VASP, 2 runs (1 to 2 atoms): 28 to 56 s each on 16 vCPUs (AMD EPYC, Intel Xeon).", "BEEF-vdW single points on a crystal at several volumes in VASP, 2 runs (1 to 2 atoms): 242 to 589 s each on 16 vCPUs (AMD EPYC, Intel Xeon).", "r²SCAN+rVV10 single points on a crystal at several volumes in VASP, 2 runs (1 to 2 atoms): 82 to 231 s each on 16 vCPUs (AMD EPYC).", "a search with the learned potential PET-MAD, 5 runs (56 atoms): 46 to 77 s each on 16 vCPUs (AMD EPYC, Intel Xeon).", "rev-vdW-DF2 relaxation of a slab in VASP, with the learned potential PET-MAD choosing the steps, 6 runs (56 atoms): 1,282 to 1,755 s each on 16 vCPUs (AMD EPYC, Intel Xeon).", "rev-vdW-DF2 single point on a slab in VASP, with Bader's charges by critic2, 5 runs (56 atoms): 820 to 1,737 s each on 16 vCPUs (AMD EPYC, Intel Xeon).", "RPBE, BEEF-vdW and r²SCAN+rVV10 single points on a slab in VASP, 5 runs (56 atoms): 3,254 to 8,419 s each on 16 vCPUs (AMD EPYC, Intel Xeon).", "rev-vdW-DF2 test for spin in VASP, 5 runs (56 atoms): 4,342 to 11,381 s each on 16 vCPUs (AMD EPYC, Intel Xeon)."]}